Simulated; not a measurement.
{"formula": "Nb9O21(PO4)", "space_group": "I-4", "property": "point defect", "of": {"defect": "O vacancy", "site": ["O", "8g", 0.1753, 0.7799, 0.0175]}, "method": {"name": "HSE06 supercell at one k-point, with the atoms held where r²SCAN left them after a search in PBEsol, and corrected for its size", "program": "VASP 6.6.1, with our DFT code for the band gap and the permittivities, and pydefect 0.10.1 for the correction", "known_error": "Seven anion vacancies' levels were 0.5 eV from measured ones on average."}, "notes": ["A shallow level's depth isn't the hybrid's own, since the model takes its mass and permittivity from the study in r²SCAN. In such a compound of Nb, HSE06's gap may be too wide as well as too narrow, and the levels' depths err with it.", "The remaining notes are on the crystal's structure and ground state.", "The gap in r²SCAN is typically 20 to 30% too narrow, by our tests."], "caution": "Some of these results are doubtful; see the notes after them.", "structure": {"cell": {"a": 15.671, "c": 3.823}, "sites": [["Nb", "2a", 0, 0, 0], ["Nb", "8g", 0.1093, 0.2181, -0.0068], ["Nb", "8g", 0.1131, 0.6709, -0.0036], ["P", "2c", 0, 0.5, 0.25], ["O", "2b", 0, 0, 0.5], ["O", "8g", 0.0106, 0.7198, -0.0097], ["O", "8g", 0.0508, 0.4352, 0.469], ["O", "8g", 0.053, 0.116, -0.0023], ["O", "8g", 0.1128, 0.252, 0.4912], ["O", "8g", 0.1554, 0.3553, -0.0095], ["O", "8g", 0.1753, 0.7799, 0.0175]], "relaxed_in": "r²SCAN", "starting_structure": "a measured one from the Crystallography Open Database"}, "values": {"host_band_gap_eV": 3.69, "stable_charges": [2, 1, 0], "further_charges_may_be_stable": true, "transition_levels": [{"charges": "+2/+1", "above_valence_band_eV": 3.69, "below_conduction_band_eV": 0.0, "kind": "shallow donor"}, {"charges": "+1/0", "above_valence_band_eV": 3.69, "below_conduction_band_eV": 0.0, "kind": "shallow donor"}]}, "ground_state": {"method": "r²SCAN", "program": "our DFT code", "energy_above_hull_meV_per_atom": 0, "magnetic_order": "none"}, "notes_on_the_results": {"notes": ["By its imaginary polar vibration the perfect crystal would distort at 0 K, and these numbers are for the undistorted form.", "Charges from +2 to 0 were calculated, in a supercell of 105 atoms whose images lie 11.5 Å apart. There, at one mean-value k-point, away from Γ, VASP relaxed eight defect structures with PBEsol, and then, with r²SCAN, the best at each charge that the defect held. A relaxation stops, often at its first step in the second functional, once it is predicted to gain under 4 meV more in the first or 8 meV in the second, and that gain is counted. One that runs out of steps may have up to 50 meV left. The size correction (after Kumagai and Oba) uses a static permittivity taken as 49 to over 200 by axis. In our DFT code's perturbation theory with r²SCAN a polar vibration is imaginary, at 150i cm⁻¹, so the crystal has no static permittivity of its own, and that vibration is taken as real and very soft. Of three sites it is on the one that is lowest at a charge of +2, by 0.13 and 0.25 eV in PBEsol. Its other charges were started only there, and on another site its levels may differ. Of the seven sites that O has, only three were calculated.", "VASP then ran HSE06 on two of the defect's structures and on the perfect cell, with the atoms held. Those are the states that were stable in r²SCAN or might become so, and the hybrid hasn't tested any other charge. The valence-band top is the perfect cell's highest level, moved by r²SCAN's step from its k-point to the true top, and the gap of 3.7 eV is HSE06's by our DFT code.", "As the Fermi level rises through the gap, the defect's charge goes from +2 to +1, then 0. (+2/+1) is shallow: no deeper state of its electron was found, and a hydrogen-like model with a calculated band mass of 1.1 free-electron masses binds it by under 0.01 eV. (+1/0) is shallow: no deeper state of its electron was found, and a hydrogen-like model with a calculated band mass of 1.1 free-electron masses binds it by under 0.01 eV. No negative state was found to be stable in the gap.", "Counting from the valence-band top, the study from r²SCAN's energies, in the same gap, has (+2/+1) shallow, under 0.01 eV from the conduction-band bottom by a hydrogen-like model; (+1/0) shallow, under 0.01 eV from the conduction-band bottom by a hydrogen-like model.", "At a charge of +2, its 2 nearest Nb (at first 1.86 to 1.97 Å away) move about 0.4 Å outwards.", "In HSE06 some of the charge is in a band at a charge of +1, so that state is left out.", "No run was made at a negative charge, since the search stops where PBEsol shows no level of the defect's own for more electrons, so such a state isn't ruled out.", "These further numbers aren't settled. A state at a charge of +1 isn't counted, since some of the charge is in a band. If it is counted, then by HSE06's own states, at +2 and +1, (+2/+1) lies 0.11 eV below the conduction-band bottom. The energy of so spread an electron depends on the cell. At its one k-point, the perfect crystal's lowest empty level lies 0.00 eV above the conduction-band bottom, and the electron gains up to 0.09 eV by exchange with itself.", "Another form of this crystal is 1 meV per atom lower, so this one may be unstable to a distortion that this supercell can't hold."]}, "run_times": {"this_property": ["Our DFT code, r²SCAN single point (35 atoms, 24 k-points): 21 s on 4 vCPUs (AMD EPYC).", "Our DFT code, HSE06 single point with band energies (35 atoms, 24 k-points, bands at 4 k-points): 5.2 min on 16 vCPUs (AMD EPYC).", "Our DFT code, r²SCAN single point with band energies (35 atoms, 40 k-points, bands at 4 k-points): 15 s on 16 vCPUs (AMD EPYC).", "Our DFT code, r²SCAN DFPT Γ-point phonons, permittivity and Born charges with their ground state (35 atoms, 40 k-points, further k-points of its own for the field's response): 3.6 min on 16 vCPUs (AMD EPYC).", "pydefect, finite-size charge corrections, 14 runs: 2 to 8 s each on 4 vCPUs (AMD EPYC), summing to 48 s.", "Its runs, timed or not, include those on the perfect crystal, and the semilocal search for the defect's structures."]}}